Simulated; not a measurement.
{"reaction": "[Sb(OH)₄(H₂O)₂]⁺ + 2 e⁻ ⇌ [Sb(OH)₄]⁻ + 2 H₂O", "what": "Reduction of Sb(V) with only water's ligands, at a net charge of +1, to Sb(III), with no proton", "about": "An equilibrium in water at 25 °C and infinite dilution, of the sort that decides what wet etches, cleans and polishes dissolve and keep in solution. A complex here has one central atom, and is given in its lowest form found, with whatever number of bound waters that has. Ions and ligands are crossed to fill series, so many of these species would really precipitate, polymerise or react further, or form too slowly to be seen, and none of that is considered.", "series": ["Reduction of M(V) with only water's ligands, at a net charge of +1, to M(III), with no proton", "Reduction of Sb(V) with only water's ligands, at a net charge of q, to Sb(III), with no proton"], "method": {"solvent": "There are two models of the water, both inside a continuum. The fuller one gives each solute 12 explicit outer waters, beyond any that are bound to its centre. The other has no outer waters. The continuum has no hydrogen bonds, and hydrates small or highly charged ions too weakly, so without outer waters a reaction that neutralises charge is often too favourable by many powers of ten.", "structures": "The learned potential OrbMol-v2, with a cheap continuum and corrections from DFT, searched the number of bound waters, the donors, the protons' places, the shape and the conformation. The lowest forms were then relaxed in B3LYP-D4 by PySCF, in C-PCM water with SMD's radii, with def2-SVP on H to F, def2-TZVP on heavier atoms (less the main groups' f functions), and diffuse functions on N, chalcogens and halogens. They were ranked by their free energy in ωB97M-V, the main method, less 8 kJ/mol for each bound water, which is our estimate of its gain from outer waters. The lowest was given outer waters, as were any close second and any likely form with one or two more bound waters, which may last only among outer ones. The lowest of those was then taken, by that method and the potential's vibrations, or by DFT's own where those were in doubt. It's used in every method. The model with no outer waters uses the form from which that cluster was begun, which needn't be its own lowest. Except under its clusters, a species is described below as it is with no outer waters.", "outer_waters": "The learned potential searched about 250 arrangements of the outer waters on that form, and B3LYP-D4 relaxed the whole of the likeliest cluster in which the solute keeps its protons and ligands. Its vibrations are from one-sided differences of DFT's forces, less the potential's estimate of their anharmonic error. A solute X has the chemical potential of X(H₂O)₁₂, less that of (H₂O)₁₂ at a twelfth of the liquid's concentration. One minimum so stands for the liquid's many arrangements. Bound waters may come off as it relaxes, which leaves more than 12 outer ones, and those further ones are subtracted at water's own chemical potential. The solute's conformation isn't searched again among the waters, so it may keep an inner hydrogen bond that they would really open. A free ligand, or an ion with only water's ligands, usually has the mean of two or three independent searches. Any CCSD(T) value with outer waters is ωB97M-V's, plus what CCSD(T) changes in the reaction without them, in which each proton is for this counted as H₃O⁺ less H₂O. There is none if a species has another form among the waters.", "free_energies": "All methods share the terms for nuclear motion: a rigid rotor with B3LYP-D4's unscaled harmonic vibrations, from differences of its forces, with Grimme's free-rotor entropy for modes under about 100 cm⁻¹. Small imaginary wavenumbers, which waters' nearly free turns often give, count as real. The terms include the spin's multiplicity and the symmetry number, which for a complex and its clusters is that of its donors on the nearest ideal polyhedron, halved if it's chiral and its ligand isn't. A linear complex has the whole molecule's, if that is larger. Other forms, conformers and orbital degeneracy aren't counted. Solutes are at 1 mol/L, and water is the pure liquid.", "energies": "Final energies are single points by PySCF, in the def2-TZVPD basis with density fitting, in SMD's continuum of water at 25 °C, with SMD18's radii for Br and I and at least 2 Å for each metal. Elements past Kr have def2's scalar-relativistic core potentials, and there is no other relativity, no spin–orbit coupling and no counterpoise correction. The second continuum is C-PCM, with 1.2 times the van der Waals radii (1.32 Å for H, and at least 2.4 Å for metals) and no surface tensions. The values in a vacuum are on the same structures. There most ions with two or more negative charges don't bind their last electrons, which only the basis holds in. CCSD(T) is a composite estimate of its basis limit in a vacuum, with ωB97M-V's solvation energy added: Hartree–Fock in quadruple zeta, MP2's correlation extrapolated from triple and quadruple zeta (both by PySCF), and Psi4's DLPNO-CCSD(T) less its local MP2 in triple zeta, with its normal cut-offs, but for a tight one on pairs and looser ones on triples. The bases are jun-cc-pV(n+d)Z for H, B to F and Al to Cl, cc-pwCVnZ for the d block, and aug-cc-pwCVnZ less its highest diffuse shell for the heavier p block, with core potentials from Cu on. The d block's outer cores and the heavier p block's d shells are correlated, and other cores are frozen. On 14 small reactions of ours, the local approximation was 0.014 eV (0.6% of their mean size) from canonical CCSD(T) on average, and at most 0.04 eV (3%), and bound every complex a little too weakly.", "water": "With outer waters, a water molecule's chemical potential is the step from (H₂O)₁₂ to (H₂O)₁₃, by the means of about 16 searches of each. Without them, it's that of one molecule in the continuum, at 55.34 mol/L.", "protons": "With outer waters, the proton's chemical potential is calculated, as the step from (H₂O)₁₂ to H⁺(H₂O)₁₂. Without them it isn't calculated: its hydration free energy is −1112.5 kJ/mol, which Tissandier and colleagues derived from measurements (as given by Kelly, Cramer and Truhlar, J. Phys. Chem. B 111, 408).", "electrons": "The electron is at the standard hydrogen electrode, with H₂ gas at 1 bar calculated in the same method.", "properties": "Charges, spins and Wiberg's bond orders are of ωB97M-V's orbitals in SMD, in intrinsic atomic orbitals that are built on the free atoms' Hartree–Fock orbitals. The frontier levels are that calculation's too, where the lowest empty one is often a diffuse state, and the dipole is about the centre of mass.", "tests": "Of 464 species that were searched again with twice the starts, 13 came out over 14 kJ/mol lower with outer waters, which is 2.5 powers of ten in a constant, and 13 as much higher. The largest fall was 25 kJ/mol. Of 925 searches of outer waters on ions that had several, 1 ended over 25 kJ/mol above their middle one, or the lower of two. Such a stray is left out, but wouldn't be noticed in a complex with a ligand, which nearly always has only one. In 189 reactions with no outer waters, ωB97M-V/def2-QZVPPD was 2.9 kJ/mol from the main method on average (4.2% of their free energies' mean size). In 189 reactions with no outer waters, ωB97M-V by Psi4 was 0.9 kJ/mol from the main method on average (1.3% of their free energies' mean size).", "runs": "The runs below include those on rival forms, whose warnings needn't apply to the forms that are used."}, "results": [{"model": "with 12 outer waters", "equation": "[Sb(OH)₄(H₂O)₂]⁺ + 2 e⁻ ⇌ [Sb(OH)₄]⁻ + 2 H₂O", "known_error": "Against 76 potentials that were measured, or follow from measured constants, ωB97M-V's values with 12 outer waters were 0.20 V off on average (34% of their mean size), with a mean error of +0.12. The other methods' average misses were: PBE0-D3(BJ) 0.19, r²SCAN-D4 0.31, CCSD(T) 0.08 (on 12). Between like-charged cases that differ only in the ion or the ligand, the 104 changes were off by 35% of their measured mean size, and 96% of the 83 of 0.2 V or more had the right sign. Within one oxidation state, the 46 changes were off by 14% of their measured mean size, and 100% of the 35 of 0.2 V or more had the right sign. The check of ωB97M-V, whose marks were 0.3 V, 50% and 85%, was passed. For the 2 with this ion, the mean error was +0.01. For the 47 with only water's ligands, the mean error was +0.14, with a standard deviation of 0.27. Too few have this case's charges to give an error for those.", "scatter": "Independent searches of one solute's outer waters scatter by about 6 kJ/mol, which here is a standard deviation of about 0.02 in the value.", "standard potential against the hydrogen electrode, in V": {"ωB97M-V": 0.2, "PBE0-D3(BJ)": 0.33, "r²SCAN-D4": 0.2, "CCSD(T)": 0.16}, "agreement": "The 4 methods agree in sign, and span 0.17, or 85% of ωB97M-V's value. They share the structures and the model of the water, whose errors aren't in that spread."}, {"model": "with no outer waters", "equation": "[Sb(OH)₄(H₂O)₂]⁺ + 2 e⁻ ⇌ [Sb(OH)₄]⁻ + 2 H₂O", "known_error": "Against 76 potentials that were measured, or follow from measured constants, ωB97M-V's values with no outer waters were 0.47 V off on average (83% of their mean size), with a mean error of +0.43. The other methods' average misses were: PBE0-D3(BJ) 0.36, r²SCAN-D4 0.27, LC-ωPBE-D3(BJ) 0.44, CCSD(T) 0.29 (on 12). Between like-charged cases that differ only in the ion or the ligand, the 104 changes were off by 29% of their measured mean size, and 99% of the 83 of 0.2 V or more had the right sign. Within one oxidation state, the 46 changes were off by 18% of their measured mean size, and 100% of the 35 of 0.2 V or more had the right sign. The check of ωB97M-V, whose marks were 0.3 V, 50% and 85%, was missed. For the 2 with this ion, the mean error was +0.18. For the 47 with only water's ligands, the mean error was +0.43, with a standard deviation of 0.37. Too few have this case's charges to give an error for those.", "standard potential against the hydrogen electrode, in V": {"ωB97M-V": 0.56, "PBE0-D3(BJ)": 0.43, "r²SCAN-D4": 0.36, "LC-ωPBE-D3(BJ)": 0.33, "CCSD(T)": 0.42}, "agreement": "The 5 methods agree in sign, and span 0.23, or 41% of ωB97M-V's value. They share the structures and the model of the water, whose errors aren't in that spread.", "in_another_continuum": {"ωB97M-V in C-PCM": 0.63}}], "free_energy's_parts_kJ_per_mol, with H₂ as the reductant": {"ωB97M-V energy in a vacuum": 2186.1, "ωB97M-V SMD solvation": 38.0, "the protons' cited hydration": -2225.1, "B3LYP-D4 nuclear motion, with spin and symmetry": -106.2, "total with no outer waters": -107.1, "ωB97M-V change to the model with outer waters": 67.9, "total with 12 outer waters": -39.2}, "species": [{"species": "[Sb(OH)₄(H₂O)₂]⁺", "spin": "singlet", "coordination_number": 6, "shape": "distorted octahedral", "opposite_each_other": ["H₂O and OH", "H₂O and OH", "OH and OH"], "bonds_to_the_centre": [{"donor": "OH", "B3LYP-D4_lengths_Å": [1.958, 1.961, 1.965, 1.967], "ωB97M-V_bond_orders": [0.68, 0.68, 0.67, 0.67]}, {"donor": "H₂O", "B3LYP-D4_lengths_Å": [2.203, 2.239], "ωB97M-V_bond_orders": [0.32, 0.3]}], "ωB97M-V_charges_e": {"Sb": 2.44, "OH, on average": -0.47, "H₂O, on average": 0.23}, "most_positive_proton": {"on": "O", "ωB97M-V_charge_e": 0.458, "B3LYP-D4_bond_length_Å": 0.976}, "ωB97M-V_levels_eV": {"highest filled": -11.844, "lowest empty": -0.411}, "ωB97M-V_dipole_D": 11.77, "ωB97M-V_SMD_solvation_energy_kJ_per_mol": -392.1, "CCSD_T1_diagnostic": 0.0139, "B3LYP-D4_zero_point_energy_kJ_per_mol": 271.0, "symmetry_number": 2, "searched": {"relaxations by the learned potential": 264, "constitutions ranked by DFT": 7, "forms that DFT began to relax": 6}, "B3LYP-D4_harmonic_wavenumbers_cm⁻¹": "42i 92 127 134 145 148 160 175 201 210 212 215 224 238 249 317 344 556 569 597 602 613 627 759 778 965 975 995 1005 1572 1576 3686 3689 3735 3739 3750 3753 3761 3764", "B3LYP-D4_atoms_Å": "Sb 0.000 0.000 0.000; O 0.798 0.055 1.797; O -0.756 -0.813 -1.617; O 1.504 0.780 -0.982; O 1.040 -1.942 0.014; O -1.651 -1.099 1.038; O -1.083 1.638 0.069; H 0.489 0.852 2.264; H -1.526 -0.298 -1.916; H 2.152 1.168 -0.368; H 1.261 -2.281 0.902; H 0.572 -2.659 -0.454; H -1.398 -1.464 1.907; H -2.023 -1.836 0.518; H -1.935 1.492 0.517", "its_clusters_with_outer_waters": [{"hydrogen_bonds_given_to_the_outer_waters": 7, "hydrogen_bonds_taken_from_them": 3, "ωB97M-V_charge_on_them_e": 0.47, "B3LYP-D4_bonds_to_the_centre_Å": {"OH": [1.969, 1.974, 1.976, 1.987], "H₂O": [2.131, 2.133]}, "ωB97M-V_chemical_potential_less_that_with_no_outer_waters_kJ_per_mol": -33.3}, {"hydrogen_bonds_given_to_the_outer_waters": 8, "hydrogen_bonds_taken_from_them": 3, "ωB97M-V_charge_on_them_e": 0.48, "B3LYP-D4_bonds_to_the_centre_Å": {"OH": [1.963, 1.973, 1.974, 1.979], "H₂O": [2.144, 2.155]}, "ωB97M-V_chemical_potential_less_that_with_no_outer_waters_kJ_per_mol": -41.4}, {"hydrogen_bonds_given_to_the_outer_waters": 8, "hydrogen_bonds_taken_from_them": 5, "ωB97M-V_charge_on_them_e": 0.44, "B3LYP-D4_bonds_to_the_centre_Å": {"OH": [1.963, 1.983, 1.992, 1.994], "H₂O": [2.109, 2.126]}, "ωB97M-V_chemical_potential_less_that_with_no_outer_waters_kJ_per_mol": -33.8}], "the_first_cluster's_B3LYP-D4_atoms_Å": "Sb 0.000 0.000 0.000; O 1.081 0.678 1.523; O -0.816 -0.908 -1.545; O 0.740 1.340 -1.247; O 1.673 -1.265 -0.387; O -0.530 -1.617 1.282; O -1.631 1.013 0.468; H 0.513 0.891 2.307; H -1.701 -1.304 -1.310; H 1.350 1.937 -0.783; H 2.224 -1.399 0.435; H 1.436 -2.202 -0.745; H -1.100 -1.412 2.095; H -0.819 -2.492 0.859; H -2.391 0.418 0.704; O -1.136 -3.867 0.122; H -0.311 -3.948 -0.421; H -1.157 -4.641 0.705; O 3.650 -4.579 -1.062; H 3.720 -5.359 -0.490; H 4.111 -3.855 -0.570; O 4.884 -2.452 0.188; H 4.325 -1.986 0.842; H 5.707 -2.658 0.658; O -0.507 1.276 3.712; H -0.106 1.602 4.532; H -1.091 1.999 3.375; O 2.989 -1.226 1.946; H 2.660 -1.885 2.577; H 2.375 -0.454 2.029; O -3.151 -2.092 -0.840; H -3.443 -1.559 -0.069; H -2.666 -2.851 -0.461; O 1.151 -3.596 -1.319; H 2.035 -4.051 -1.290; H 0.951 -3.355 -2.256; O -2.197 2.870 2.302; H -1.910 2.297 1.542; H -1.972 3.780 2.055; O -4.835 1.981 2.113; H -5.268 1.992 2.980; H -3.956 2.402 2.258; O -1.928 -0.992 3.383; H -1.442 -0.177 3.673; H -1.901 -1.616 4.125; O 0.351 -2.312 -3.569; H -0.103 -1.742 -2.899; H -0.360 -2.675 -4.118; O -3.771 -0.452 1.364; H -3.287 -0.716 2.175; H -4.278 0.356 1.622"}, {"species": "[Sb(OH)₄]⁻", "spin": "singlet", "coordination_number": 4, "shape": "seesaw", "bonds_to_the_centre": [{"donor": "OH", "B3LYP-D4_lengths_Å": [2.046, 2.047, 2.145, 2.206], "ωB97M-V_bond_orders": [0.63, 0.63, 0.52, 0.46]}], "ωB97M-V_charges_e": {"Sb": 1.53, "OH, on average": -0.63}, "most_positive_proton": {"on": "O", "ωB97M-V_charge_e": 0.38, "B3LYP-D4_bond_length_Å": 0.971}, "ωB97M-V_levels_eV": {"highest filled": -8.727, "lowest empty": 1.057}, "ωB97M-V_dipole_D": 5.67, "ωB97M-V_SMD_solvation_energy_kJ_per_mol": -292.5, "CCSD_T1_diagnostic": 0.0166, "B3LYP-D4_zero_point_energy_kJ_per_mol": 130.6, "symmetry_number": 2, "searched": {"relaxations by the learned potential": 264, "constitutions ranked by DFT": 8, "forms that DFT began to relax": 7}, "other_forms": [{"form": "[SbO(OH)₂]⁻", "spin": "singlet", "shape": "trigonal pyramidal", "donors": {"OH": 2, "O": 1}, "free_energy_above_it_with_no_outer_waters_kJ_per_mol": {"ωB97M-V": 14.5, "PBE0-D3(BJ)": 12.0, "r²SCAN-D4": 15.4, "LC-ωPBE-D3(BJ)": 11.3}}], "B3LYP-D4_harmonic_wavenumbers_cm⁻¹": "83 130 138 196 202 223 248 315 338 349 386 482 519 710 732 842 856 3764 3766 3771 3786", "B3LYP-D4_atoms_Å": "Sb 0.000 0.000 0.000; O 0.151 -1.064 -1.927; O -0.381 0.297 2.090; O -1.822 -0.930 0.032; O 1.082 -1.608 0.657; H -1.954 -1.324 -0.846; H -0.661 -0.518 2.537; H 1.345 -2.111 -0.131; H 0.508 -0.443 -2.581", "its_clusters_with_outer_waters": [{"hydrogen_bonds_given_to_the_outer_waters": 3, "hydrogen_bonds_taken_from_them": 6, "ωB97M-V_charge_on_them_e": -0.43, "B3LYP-D4_bonds_to_the_centre_Å": {"OH": [2.039, 2.039, 2.157, 2.272]}, "ωB97M-V_chemical_potential_less_that_with_no_outer_waters_kJ_per_mol": -0.2}, {"hydrogen_bonds_given_to_the_outer_waters": 4, "hydrogen_bonds_taken_from_them": 6, "ωB97M-V_charge_on_them_e": -0.41, "B3LYP-D4_bonds_to_the_centre_Å": {"OH": [2.044, 2.045, 2.158, 2.257]}, "ωB97M-V_chemical_potential_less_that_with_no_outer_waters_kJ_per_mol": 1.3}, {"hydrogen_bonds_given_to_the_outer_waters": 4, "hydrogen_bonds_taken_from_them": 8, "ωB97M-V_charge_on_them_e": -0.54, "B3LYP-D4_bonds_to_the_centre_Å": {"OH": [2.044, 2.053, 2.189, 2.212]}, "ωB97M-V_chemical_potential_less_that_with_no_outer_waters_kJ_per_mol": -2.4}], "the_first_cluster's_B3LYP-D4_atoms_Å": "Sb 0.000 0.000 0.000; O -0.168 -1.118 -1.970; O 0.599 0.604 1.983; O -0.221 -1.844 0.840; O 2.012 -0.171 -0.287; H -0.562 -2.496 0.191; H 1.393 0.141 2.331; H 2.217 -0.611 -1.139; H -0.739 -0.586 -2.545; O 0.633 -3.977 4.448; H 0.400 -3.107 4.861; H -0.218 -4.408 4.274; O -0.181 3.717 -0.482; H -1.030 3.320 -0.235; H 0.423 3.512 0.282; O 2.323 -1.314 -2.905; H 1.351 -1.279 -2.687; H 2.530 -0.419 -3.256; O 2.878 -0.724 3.079; H 2.772 -0.742 4.042; H 2.559 -1.614 2.772; O -1.222 0.064 3.810; H -1.466 0.904 4.226; H -0.546 0.304 3.103; O 0.078 -1.545 5.573; H 0.908 -1.097 5.799; H -0.379 -0.933 4.936; O 3.432 2.118 -0.259; H 2.913 1.268 -0.303; H 3.232 2.572 -1.091; O 0.537 2.496 -2.829; H 0.242 3.131 -3.498; H 0.322 2.924 -1.961; O -1.036 -3.518 -1.350; H -0.770 -2.620 -1.715; H -1.999 -3.555 -1.440; O 1.837 -3.038 2.124; H 1.409 -3.437 2.917; H 1.091 -2.609 1.628; O 1.526 3.093 1.540; H 2.292 2.866 0.966; H 1.161 2.196 1.783; O 2.853 1.326 -3.706; H 3.616 1.637 -3.196; H 2.074 1.797 -3.319"}], "run_times": ["a search by a learned potential (OrbMol-v2, with a cheap continuum), with single points by B3LYP-D4 in C-PCM water in PySCF, 3 runs (3 to 15 atoms): 18 to 110 s each on 8 vCPUs (AMD EPYC).", "relaxation of the likeliest forms by B3LYP-D4 in C-PCM water, in PySCF (15 atoms): 314 s on 8 vCPUs (AMD EPYC).", "a search by a learned potential (OrbMol-v2, with a cheap continuum), with single points and forces by B3LYP-D4 in C-PCM water in PySCF, 2 runs (12 to 15 atoms): 98 to 113 s each on 8 vCPUs (AMD EPYC).", "relaxation of the likeliest forms by B3LYP-D4 in C-PCM water, in PySCF, 3 runs (3 to 12 atoms): 17 to 128 s each on 4 vCPUs (AMD EPYC).", "vibrations by B3LYP-D4 in C-PCM water, in PySCF, 4 runs (2 to 9 atoms): 5 to 127 s each on 4 vCPUs (AMD EPYC).", "def2-TZVPD single points in PySCF, in four functionals in SMD water, and in ωB97M-V also in C-PCM and a vacuum, 10 runs (2 to 15 atoms): 5 to 253 s each on 4 vCPUs (AMD EPYC).", "vibrations by B3LYP-D4 in C-PCM water, in PySCF (15 atoms): 170 s on 16 vCPUs (Intel Xeon).", "a search of outer waters by a learned potential (OrbMol-v2, with a cheap continuum), 6 runs (45 to 51 atoms): 511 to 1,019 s each on 32 vCPUs (AMD EPYC, Intel Xeon).", "relaxation with outer waters by B3LYP-D4 in C-PCM water, in PySCF, 6 runs (45 to 51 atoms): 495 to 808 s each on 16 vCPUs (AMD EPYC, Intel Xeon).", "vibrations with outer waters by B3LYP-D4 in C-PCM water, in PySCF, 9 runs (45 to 51 atoms): 1,237 to 1,794 s each on 32 vCPUs (AMD EPYC, Intel Xeon).", "def2-TZVPD single points in PySCF, in three functionals in SMD water, 6 runs (45 to 51 atoms): 596 to 1,022 s each on 16 vCPUs (AMD EPYC, Intel Xeon).", "a search for forms with more bound waters by a learned potential (OrbMol-v2, with a cheap continuum), with single points by B3LYP-D4 in C-PCM water in PySCF (12 atoms): 28 s on 8 vCPUs (AMD EPYC).", "relaxation by B3LYP-D4 in C-PCM water, in PySCF (2 atoms): 17 s on 4 vCPUs (AMD EPYC)."]}